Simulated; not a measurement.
{"formula": "NbVRh2", "space_group": "P4/mmm", "property": "Bader charges", "method": {"name": "r²SCAN, with Bader's analysis of the density", "program": "our DFT code", "known_error": "In our tests on over 100 crystals, our DFT code's and VASP's mean charges of an element differed by 0.01 e in the median, and by about 0.3 e at most, in perchlorates, where our DFT code's match a calculation with all the electrons."}, "notes": ["A Bader charge is not an oxidation state: in a salt it's usually smaller, and in an alloy it also counts how the atoms share the space.", "Our own script averages the atoms' charges, and gives any maximum of the density on a bond between two like atoms of a non-metal or metalloid to those atoms.", "Electrons between the atoms, as in an electride, count as an atom's unless the density has a maximum there.", "The remaining notes are on the crystal's structure and ground state.", "r²SCAN can give a metal moments that are too large, or that the real one lacks, and can choose the wrong order."], "caution": "The crystal's structure or ground state is in some doubt; see the notes after the results.", "structure": {"cell": {"a": 2.822, "c": 7.334}, "sites": [["Nb", "1a", 0, 0, 0], ["V", "1b", 0, 0, 0.5], ["Rh", "2h", 0.5, 0.5, 0.2741]], "relaxed_in": "r²SCAN", "starting_structure": "a calculated one from the Alexandria database"}, "values": {"mean_charges_e": {"Nb": 1.0, "V": 1.13, "Rh": -1.06}, "mean_basin_volumes_Å3": {"Nb": 13.9, "V": 9.4, "Rh": 17.5}}, "ground_state": {"method": "r²SCAN", "program": "our DFT code", "energy_above_hull_meV_per_atom": 11, "magnetic_order": "antiferromagnetic"}, "notes_on_the_results": {"notes": ["The remaining notes are on the crystal's structure and ground state.", "In its magnetic order, a distortion shifts atoms by up to 0.05 Å, which is averaged out in the structure that is given."]}, "run_times": {"this_property": ["Our DFT code, r²SCAN single point with Bader charges (16 atoms, 864 k-points, spin-polarised): 73 s on 16 vCPUs (AMD EPYC)."]}}